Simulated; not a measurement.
{"formula": "VCoRhZn", "space_group": "F-43m", "property": "magnetic ground state among collinear orders", "method": {"name": "r²SCAN", "program": "dft", "known_error": "On metals of V to Ni other than oxides and halides in our tests, it told rightly whether a magnet has a net moment or is an antiferromagnet in 82 of 96, made strong magnets' net moments 14% too large on average, and gave moments to 13 of 22 that have no magnetic order. Its competing phases and elements may have used any of our builds. Put on one zero, their energies agreed within 0.13 meV per atom in nine of ten, but about one magnetic run in fifty ended in another state."}, "notes": ["The moments are spins alone, and a site's is that within a sphere whose radius is about 0.4 of its atom's shortest bond.", "r²SCAN puts the magnetic metals Cr, Fe and Co too low in energy beside many of their compounds, so one that has been made can seem unstable, most of all where that element is among its competing phases.", "Plain r²SCAN's moments in the antiferromagnetic metals that we tested were about right where the measured ones are large, but 1 to 2 μB too high where those are about 2 μB or less. Plain r²SCAN also gives moments, small or large, to many metals that have no magnetic order."], "caution": "Some of these results are doubtful; see the notes after them.", "structure": {"cell": {"a": 5.87}, "sites": [["V", "4a", 0, 0, 0], ["Co", "4c", 0.25, 0.25, 0.25], ["Rh", "4d", 0.75, 0.75, 0.75], ["Zn", "4b", 0.5, 0.5, 0.5]], "relaxed_in": "r²SCAN", "starting_structure": "a calculated one from the Open Quantum Materials Database"}, "values": {"magnetic_order": "antiferromagnetic", "kind_of_order_is_decided_in_this_method": true, "net_moment_μB_per_formula_unit": 0.0, "site_moments_μB": {"Co": [1.55, -1.55], "Rh": [0.11, -0.11]}, "list_of_orders": [{"order": "the ground state's order (spins opposed in 2/3 of the Co–Co pairs at 4.15 Å and none at 5.87 Å)", "energy_meV_per_magnetic_atom": -72}, {"order": "spins opposed in 2/3 of the Co–Co pairs at 4.15 Å and 1/3 at 5.87 Å", "energy_meV_per_magnetic_atom": -33}, {"order": "parallel spins", "energy_meV_per_magnetic_atom": 0}, {"order": "spins opposed in half of the Co–Co pairs at 4.15 Å and all at 5.87 Å", "energy_meV_per_magnetic_atom": 62}]}, "ground_state": {"method": "r²SCAN", "program": "dft", "energy_above_hull_meV_per_atom": 26}, "notes_on_the_results": {"notes": ["By their coarse meshes of k-points, the list's energies can be several meV off.", "Spins are opposed in 2/3 of the Co–Co pairs at 4.15 Å and in none at 5.87 Å. The spins form alternating (100) layers, 2.9 Å apart.", "This is the lowest state found from five collinear starts. The list's distances and energies, per Co, are from rougher runs with fewer k-points, on the structure relaxed from parallel spins. With the two compared states relaxed and with the full k-points, this state lies 72 meV per Co below parallel spins. The list leaves out the state without moments, which lies at +286.", "In its magnetic order, a distortion strains the crystal by up to 0.3%, which is averaged out in the structure that is given."]}}